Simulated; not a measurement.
{"formula": "FrSc(CO3)2", "space_group": "C2/c", "property": "electric field gradients and quadrupole couplings", "method": {"name": "r²SCAN", "program": "dft", "known_error": "In our tests on 74 crystals, 83 quadrupole couplings of various elements lay typically 10% from the measured ones, and within 25% four times in five, though small ones can be far off."}, "notes": ["The gradients are for atoms at rest. Vzz is the tensor's principal value of largest size. A coupling is the size of eQVzz/h, for the isotope's tabulated quadrupole moment Q (Stone, IAEA, INDC(NDS)-0833, 2021). A site's number counts its element's sites in the structure's order.", "We haven't compared a gradient at Fr with measurement, so the known error doesn't cover it.", "The values leave out spin–orbit coupling.", "The remaining notes are on the crystal's structure and ground state.", "Nearly all the compounds of Fr from which the hull is built are copies of like elements' compounds, so a missing competing phase is likelier than usual.", "The gap in r²SCAN is typically 20 to 30% too narrow, by our tests."], "caution": "Some of these results are doubtful; see the notes after them.", "structure": {"cell": {"a": 8.94, "b": 9.362, "c": 7.86, "beta": 115.32}, "sites": [["Fr", "4e", 0, 0.1154, 0.25], ["Sc", "4e", 0, 0.6499, 0.25], ["C", "8f", 0.2085, 0.3857, 0.1976], ["O", "8f", 0.0981, 0.3477, 0.0365], ["O", "8f", 0.1557, 0.1848, 0.7235], ["O", "8f", 0.1837, 0.4922, 0.2851]], "relaxed_in": "r²SCAN", "starting_structure": "a guess, made by putting other elements into another crystal's structure, with its cell estimated from like compounds, by learned potentials and a fit to DFT's volumes"}, "values": {"sites": {"Fr": {"Vzz_1e21_V_per_m2": 14.8, "asymmetry": 0.77}, "Sc": {"Vzz_1e21_V_per_m2": -2.65, "asymmetry": 0.13, "Vzz_axis": "towards a neighbouring O", "isotope": "45Sc", "quadrupole_coupling_size_MHz": 14.1, "highest_NQR_line_MHz": 3.01}, "C": {"Vzz_1e21_V_per_m2": 2.74, "asymmetry": 0.09}, "O1": {"Vzz_1e21_V_per_m2": 12.5, "asymmetry": 0.88, "isotope": "17O", "quadrupole_coupling_size_MHz": 7.72, "highest_NQR_line_MHz": 2.08}, "O2": {"Vzz_1e21_V_per_m2": 12.5, "asymmetry": 0.96, "isotope": "17O", "quadrupole_coupling_size_MHz": 7.74, "highest_NQR_line_MHz": 2.06}, "O3": {"Vzz_1e21_V_per_m2": 12.3, "asymmetry": 0.94, "isotope": "17O", "quadrupole_coupling_size_MHz": 7.63, "highest_NQR_line_MHz": 2.04}}}, "ground_state": {"method": "r²SCAN", "program": "dft", "energy_above_hull_meV_per_atom": 0, "magnetic_order": "none"}, "notes_on_the_results": {"notes": ["Where the asymmetry is near 1, Vzz's sign and axis say little."]}, "run_times": {"this_property": ["r²SCAN single point with electric field gradients (20 atoms, 128 k-points): 18 s on 16 vCPUs (Intel Xeon)."]}}